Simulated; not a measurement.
{"formula": "Cu2ZrTe3", "space_group": "C2/m", "property": "point defect", "of": {"defect": "N on Te's site", "site": ["Te", "4i", 0.079, 0, 0.8171]}, "method": {"name": "r²SCAN+rVV10 supercell at one k-point, searched from several starting structures in PBEsol, corrected for its size, and set against HSE06's band edges", "program": "VASP 6.6.1, with our DFT code for the band edges and the permittivity, and pydefect 0.10.1 for the correction", "known_error": "Twenty-four acceptors' levels were 0.26 eV from measured ones on average, and mostly too deep; formation energies were 0.5 eV off for Schottky and Frenkel pairs, nearly all in halides, and a like calculation of neutral oxygen vacancies was 0.8 eV off; those tests had no host whose gap r²SCAN closes."}, "notes": ["N₂ is taken as no richer than at 1000 K and 1 bar, and all else is at 0 K.", "The remaining notes are on the crystal's structure and ground state.", "r²SCAN+rVV10 puts Cu's and Ag's filled d levels too high, so such a compound's gap is typically 0.6 to 1.1 eV too narrow, and can close."], "caution": "Some of these results are doubtful; see the notes after them.", "structure": {"cell": {"a": 20.375, "b": 4.062, "c": 7.289, "beta": 98.83}, "sites": [["Cu", "4i", 0.0487, 0, 0.1482], ["Cu", "4i", 0.2857, 0, 0.576], ["Zr", "4i", 0.3539, 0, 0.9493], ["Te", "4i", 0.079, 0, 0.8171], ["Te", "4i", 0.2499, 0, 0.2204], ["Te", "4i", 0.4154, 0, 0.6372]], "relaxed_in": "r²SCAN+rVV10", "starting_structure": "a calculated one from the Materials Project"}, "values": {"host_band_gap_eV": 0.3, "stable_charges": [0, -1], "transition_levels": [{"charges": "0/-1", "above_valence_band_eV": 0.02, "below_conduction_band_eV": 0.28, "kind": "shallow acceptor"}], "formation_energy_with_fermi_level_at_valence_band_top_eV": {"0": 1.54, "-1": 1.56}, "formation_energy_with_fermi_level_in_mid_gap_eV": 1.41, "growth_for_these_energies": {"favours_the_defect": "most", "chemical_potentials_from_elements_at_0_K_eV": {"N": -1.07, "Te": -0.11}, "in_equilibrium_with": ["solid Cu₇Te₄ from OQMD", "solid Cu₅Te₄ from our own calculations", "solid Zr₂N₂Te (structure by analogy)"]}}, "ground_state": {"method": "r²SCAN+rVV10", "program": "our DFT code", "energy_above_hull_meV_per_atom": 0, "magnetic_order": "none"}, "notes_on_the_results": {"notes": ["Charges from +1 to −1 were calculated, in a supercell of 48 atoms whose images lie 10.9 Å apart. There, at one mean-value k-point, away from Γ, VASP relaxed twelve defect structures with PBEsol, and then, with r²SCAN+rVV10, the best at each charge that the defect held. A relaxation stops, often at its first step in the second functional, once it is predicted to gain under 4 meV more in the first or 8 meV in the second, and that gain is counted. One that runs out of steps may have up to 50 meV left. The size correction (after Kumagai and Oba) uses a static permittivity of 11 to 21 by axis, from our DFT code's perturbation theory with r²SCAN. That functional gives this crystal next to no gap, so the permittivity is a rough one, from a coarse k-mesh that avoids the points of high symmetry, and with the response to a field in HSE06. Of three sites it is on the one that is lowest at a charge of −1, by 1.10 and 1.47 eV in PBEsol. Its other charges were started only there, and on another site its levels may differ.", "Aligned by the mean electrostatic potential, HSE06's valence-band top lies 0.29 eV below r²SCAN+rVV10's, and its conduction-band bottom 0.02 eV above r²SCAN+rVV10's, whose bands overlap by 0.01 eV with the supercell's settings. Since its bands meet or nearly do, r²SCAN+rVV10's edges needn't be the same states as HSE06's, so whatever rests on them is rough. Spin–orbit coupling is left out, and may narrow that gap by up to a few tenths of an eV. Unless it is said below, a deep level stays put while those edges move, so its depth changes by that edge's shift.", "The level (0/−1) is shallow: no deeper state of its hole was found by a search that began in PBEsol, and a hydrogen-like model with a calculated band mass of 0.3 free-electron masses binds it by roughly 0.019 eV.", "At a charge of −1, it has 2 Zr at 1.99 Å and 2 Cu at 2.01 to 2.83 Å, where Te had 2 Cu at 2.58 to 2.65 Å and 2 Zr at 2.86 Å, and lies 1.0 Å off the site.", "With the Fermi level at the valence-band top, the formation energy is 6.23 eV at a charge of +1. By these runs that charge is never stable, and in a larger cell the defect may not keep it.", "With so narrow a gap in r²SCAN the bands are far from parabolic, so the band mass is rough, and so is a shallow level's depth. Only the nearest neighbours are listed, so longer bonds may be left out."]}, "run_times": {"this_property": ["Our DFT code, r²SCAN single point (12 atoms, 36 k-points): 10 s on 4 vCPUs (AMD EPYC).", "Our DFT code, r²SCAN single point (12 atoms, 360 k-points): 16 s on 16 vCPUs (AMD EPYC).", "Our DFT code, r²SCAN single point with band energies, 3 runs (12 atoms, 160 k-points): from 10 s (bands at 21 k-points) to 22 s (bands at 233 k-points) on 16 vCPUs (AMD EPYC), summing to 43 s.", "Our DFT code, r²SCAN single point with band energies (12 atoms, 80 k-points, bands at 4 k-points): 20 s on 4 vCPUs (AMD EPYC).", "Our DFT code, HSE06 single point with band energies, 4 runs (12 atoms, 64 k-points): from 6.2 min (bands at 3 k-points) to 8.2 min (bands at 11 k-points) on 16 vCPUs (AMD EPYC), summing to 30 min.", "Our DFT code, HSE06 single point (12 atoms, 64 k-points): 3.6 min on 16 vCPUs (AMD EPYC).", "Our DFT code, r²SCAN DFPT permittivity and Born charges with their ground state, stopped by an error (12 atoms, 36 k-points): 4.5 min on 16 vCPUs (AMD EPYC).", "Our DFT code, HSE06 DFPT permittivity and Born charges with their ground state (12 atoms, 36 k-points): 46 min on 32 vCPUs (AMD EPYC).", "Our DFT code, r²SCAN DFPT Γ-point phonons with their ground state (12 atoms, 36 k-points): 19 min on 16 vCPUs (AMD EPYC).", "pydefect, finite-size charge corrections, 11 runs: 2 to 4 s each on 4 vCPUs (AMD EPYC), summing to 28 s.", "Its runs, timed or not, include those on the perfect crystal, and any on an element, but not those behind its hull of competing phases."]}}